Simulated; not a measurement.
{"material": "amorphous Mo₇₇Co₂₃", "nominal_atomic_percent": {"Co": 23.0, "Mo": 77.0}, "how_its_cells_were_made": "The learned potential PET-OMat-S 1.0 cooled 6 melts of about 100 atoms (starting temperature 2000 to 2200 K) at 16 to 47 K/ps, with its pressure corrected to DFT's, to 45% of their starting temperature, and then to 300 K in a few ps. VASP, in r²SCAN at one k-point, with collinear spin from a ferromagnetic start, then relaxed each glass's atoms and volume at 0 K. So fast a quench leaves more disorder than a real glass has, and the composition may really crystallise or unmix.", "cell": "Number 6 of 6. One cell's values scatter about the glass's.", "atoms_in_the_cell": {"Co": 24, "Mo": 79}, "structure": {"method": "A learned potential's quench, relaxed in r²SCAN by VASP.", "cubic_cell_side_angstrom": 11.5, "positions_angstrom": {"Co": [[0.38, 1.84, 6.83], [2.09, 2.96, 5.43], [7.73, 2.33, 2.33], [5.54, 9.22, 10.17], [11.15, 2.72, 9.0], [1.83, 5.86, 3.62], [9.3, 10.21, 3.44], [10.01, 0.61, 8.16], [0.26, 6.84, 5.72], [4.0, 3.62, 7.33], [4.11, 1.87, 8.79], [3.56, 3.71, 3.14], [5.06, 8.82, 1.07], [3.65, 7.95, 2.78], [3.9, 5.59, 8.54], [11.06, 9.76, 1.6], [9.04, 9.33, 0.16], [5.01, 0.2, 6.96], [11.24, 11.49, 3.23], [3.76, 8.05, 9.15], [0.23, 4.44, 4.95], [7.28, 11.49, 2.67], [3.0, 2.48, 1.2], [7.67, 3.77, 5.49]], "Mo": [[6.49, 10.82, 0.4], [2.11, 6.2, 10.5], [7.23, 5.04, 10.89], [11.35, 8.0, 11.25], [7.72, 0.41, 7.02], [3.61, 10.81, 9.6], [2.93, 1.11, 3.65], [11.48, 9.02, 4.03], [2.05, 1.4, 10.27], [1.91, 3.77, 8.5], [4.43, 5.82, 4.07], [3.43, 11.24, 0.9], [0.96, 1.07, 1.45], [7.3, 10.2, 5.04], [7.55, 2.12, 0.03], [11.27, 5.39, 1.12], [0.9, 11.45, 8.33], [11.38, 4.62, 7.23], [10.46, 9.93, 9.55], [1.0, 10.6, 11.23], [5.39, 3.96, 1.01], [5.81, 3.8, 9.26], [5.97, 0.95, 4.76], [5.05, 10.42, 2.87], [8.39, 4.96, 1.7], [1.22, 7.62, 1.93], [8.27, 11.18, 9.91], [5.72, 8.06, 4.64], [5.88, 5.3, 6.44], [6.12, 0.6, 9.24], [2.89, 5.36, 1.36], [8.4, 2.42, 9.03], [6.41, 2.59, 7.13], [9.31, 8.23, 5.07], [11.44, 1.98, 4.41], [6.38, 3.92, 3.5], [6.06, 6.77, 8.92], [4.35, 7.45, 6.73], [4.69, 6.51, 11.09], [7.32, 8.92, 2.62], [7.1, 7.73, 0.27], [8.39, 5.08, 8.32], [9.57, 7.73, 2.0], [8.92, 9.7, 7.44], [9.65, 3.76, 10.88], [7.65, 6.19, 3.98], [0.9, 3.46, 11.32], [9.34, 11.49, 1.25], [7.44, 7.45, 6.74], [2.65, 5.29, 5.98], [10.7, 6.15, 3.54], [2.9, 9.65, 7.34], [10.55, 1.13, 10.74], [5.88, 9.51, 7.68], [10.25, 7.3, 8.0], [9.31, 6.6, 10.87], [0.18, 9.15, 6.8], [3.53, 3.88, 10.55], [2.82, 1.12, 6.95], [2.06, 10.09, 2.7], [2.89, 8.63, 0.08], [9.53, 3.8, 3.75], [8.01, 8.36, 9.41], [1.13, 3.5, 2.7], [4.86, 1.59, 11.19], [10.18, 2.46, 1.68], [5.85, 6.42, 2.04], [2.34, 8.1, 4.97], [1.74, 6.79, 7.77], [11.3, 5.46, 9.65], [10.24, 11.24, 5.75], [4.06, 10.18, 5.15], [4.55, 2.95, 5.16], [9.35, 5.57, 5.95], [1.45, 11.07, 5.31], [5.27, 1.52, 2.29], [9.53, 2.65, 6.66], [8.74, 1.24, 4.3], [1.36, 8.81, 9.28]]}}, "density": {"method": "The volume that VASP's r²SCAN gave after the learned potential's quench.", "known_error": "Against 31 measured amorphous metals it was 3% high on average, and its root-mean-square error in a change was 9%.", "g_per_cm3": 9.82}}